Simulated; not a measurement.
{"material": "amorphous Tm₀.₇Sr₀.₃O₁.₃₅ on GaN", "family": "amorphous insulators on GaN and silicon carbide", "design": {"channel": "GaN", "host": "Tm", "guest": "Sr", "share": 0.3, "nitrogen": 0}, "what": "one periodic stack of amorphous Tm₀.₇Sr₀.₃O₁.₃₅ and GaN(0001), with two interfaces", "formula": "Ga120Sr13Tm30H18N120O67", "method": "Quenched from the melt with the learned potential PET-MAD, and partly relaxed in r²SCAN (our DFT code) with the channel's inner planes held. The barriers use this stack's line-up, HSE06 edges for the channel, and dielectric-dependent PBE0 edges for the vibrating glass. The channel is two mirrored halves, whose backs are capped with hydrogen and face each other across a gap.", "check_against_measurements": {"summary": "Barriers for holes were compared with 18 photoemission values from three groups, mostly of simple oxides on GaN. A change of insulator within one group's values was 0.63 eV off, against 1.03 eV for predicting no change, but among the metal oxides alone it was hardly better than predicting no change. Barriers for electrons failed the same check (1.6 eV off, no better than no change), and oxynitrides, the interface's own dipole and the other properties are unchecked.", "properties": {"barrier for holes": {"bar": "missed, with an error in a change of 0.63 eV, where 0.5 was allowed and predicting no change gives 1.03", "least_change_taken_as_resolved": "0.65 eV"}}, "failed": {"barrier for electrons": "an error in a change of 1.63 eV, against a bar of 0.50 and 1.60 for predicting no change"}}, "caveats": ["The learned potential treated Tm as Lu. DFT has Tm with its 4f shell in the core, so the edges leave out any 4f levels.", "The hybrid's gaps of these glasses can miss those of real films by about 2 eV either way. Silica's is 9.9 eV against a measured 8.9 (Afanas'ev and Stesmans, 2000), and MgO's barriers on GaN are 2.3 eV for holes and 0.1 for electrons, against a measured 1.2 and 2.8 (Supardan and colleagues, 2019)."], "caution": "Some of these results are doubtful; see the notes after them.", "quench_ps": 13.8, "barriers_ev": {"electrons": 0.981, "holes": 1.155}, "r2scan_gap_at_one_k_point_ev": 2.194, "largest_force_left_ev_angstrom": 0.063, "structure_from_learned_potential": {"lattice_angstrom": [[9.567, 5.524, 0.0], [-9.567, 5.524, 0.0], [0.0, 0.0, 46.404]], "sites_fractional": [["Ga", 0.9994, 0.4949, 0.6068], ["Ga", 0.1608, 0.8182, 0.6023], ["Ga", 0.0004, 0.9942, 0.606], ["Ga", 0.169, 0.3311, 0.5964], ["Ga", 0.3321, 0.6597, 0.6022], ["Ga", 0.3404, 0.1709, 0.6023], ["Ga", 0.5048, 0.498, 0.6045], ["Ga", 0.6658, 0.8322, 0.6057], ["Ga", 0.4887, 0.9887, 0.6064], ["Ga", 0.6674, 0.3258, 0.6067], ["Ga", 0.8306, 0.6572, 0.6057], ["Ga", 0.8384, 0.1604, 0.6065], ["N", 0.1632, 0.6551, 0.5894], ["N", 0.3273, 0.9948, 0.5908], ["N", 0.1668, 0.1623, 0.5904], ["N", 0.3376, 0.4947, 0.5891], ["N", 0.4982, 0.8297, 0.5907], ["N", 0.5078, 0.334, 0.5903], ["N", 0.6677, 0.6662, 0.5911], ["N", 0.8359, 0.9955, 0.5914], ["N", 0.6655, 0.1571, 0.593], ["N", 0.833, 0.4906, 0.5914], ["N", 0.9969, 0.8266, 0.5909], ["N", 0.0001, 0.3297, 0.5913], ["Ga", 0.1655, 0.6647, 0.548], ["Ga", 0.3331, 0.9989, 0.5486], ["Ga", 0.1661, 0.1638, 0.5476], ["Ga", 0.3358, 0.501, 0.5471], ["Ga", 0.5008, 0.834, 0.5488], ["Ga", 0.5023, 0.3344, 0.5484], ["Ga", 0.6675, 0.6673, 0.5491], ["Ga", 0.8335, 0.9993, 0.5493], ["Ga", 0.6662, 0.1654, 0.55], ["Ga", 0.833, 0.4987, 0.5494], ["Ga", 0.9988, 0.8322, 0.5489], ["Ga", 0.9976, 0.3333, 0.5483], ["N", 0.0, 0.5, 0.5349], ["N", 0.1667, 0.8333, 0.5349], ["N", 0.0, 0.0, 0.5349], ["N", 0.1667, 0.3333, 0.5349], ["N", 0.3333, 0.6667, 0.5349], ["N", 0.3333, 0.1667, 0.5349], ["N", 0.5, 0.5, 0.5349], ["N", 0.6667, 0.8333, 0.5349], ["N", 0.5, 0.0, 0.5349], ["N", 0.6667, 0.3333, 0.5349], ["N", 0.8333, 0.6667, 0.5349], ["N", 0.8333, 0.1667, 0.5349], ["Ga", 0.0, 0.5, 0.4927], ["Ga", 0.1667, 0.8333, 0.4927], ["Ga", 0.0, 0.0, 0.4927], ["Ga", 0.1667, 0.3333, 0.4927], ["Ga", 0.3333, 0.6667, 0.4927], ["Ga", 0.3333, 0.1667, 0.4927], ["Ga", 0.5, 0.5, 0.4927], ["Ga", 0.6667, 0.8333, 0.4927], ["Ga", 0.5, 0.0, 0.4927], ["Ga", 0.6667, 0.3333, 0.4927], ["Ga", 0.8333, 0.6667, 0.4927], ["Ga", 0.8333, 0.1667, 0.4927], ["N", 0.1667, 0.6667, 0.4789], ["N", 0.3333, 1.0, 0.4789], ["N", 0.1667, 0.1667, 0.4789], ["N", 0.3333, 0.5, 0.4789], ["N", 0.5, 0.8333, 0.4789], ["N", 0.5, 0.3333, 0.4789], ["N", 0.6667, 0.6667, 0.4789], ["N", 0.8333, 1.0, 0.4789], ["N", 0.6667, 0.1667, 0.4789], ["N", 0.8333, 0.5, 0.4789], ["N", 0.0, 0.8333, 0.4789], ["N", 1.0, 0.3333, 0.4789], ["Ga", 0.1667, 0.6667, 0.4367], ["Ga", 0.3333, 1.0, 0.4367], ["Ga", 0.1667, 0.1667, 0.4367], ["Ga", 0.3333, 0.5, 0.4367], ["Ga", 0.5, 0.8333, 0.4367], ["Ga", 0.5, 0.3333, 0.4367], ["Ga", 0.6667, 0.6667, 0.4367], ["Ga", 0.8333, 1.0, 0.4367], ["Ga", 0.6667, 0.1667, 0.4367], ["Ga", 0.8333, 0.5, 0.4367], ["Ga", 0.0, 0.8333, 0.4367], ["Ga", 1.0, 0.3333, 0.4367], ["N", 0.0, 0.5, 0.4229], ["N", 0.1667, 0.8333, 0.4229], ["N", 0.0, 0.0, 0.4229], ["N", 0.1667, 0.3333, 0.4229], ["N", 0.3333, 0.6667, 0.4229], ["N", 0.3333, 0.1667, 0.4229], ["N", 0.5, 0.5, 0.4229], ["N", 0.6667, 0.8333, 0.4229], ["N", 0.5, 0.0, 0.4229], ["N", 0.6667, 0.3333, 0.4229], ["N", 0.8333, 0.6667, 0.4229], ["N", 0.8333, 0.1667, 0.4229], ["Ga", 0.0, 0.5, 0.3808], ["Ga", 0.1667, 0.8333, 0.3808], ["Ga", 0.0, 0.0, 0.3808], ["Ga", 0.1667, 0.3333, 0.3808], ["Ga", 0.3333, 0.6667, 0.3808], ["Ga", 0.3333, 0.1667, 0.3808], ["Ga", 0.5, 0.5, 0.3808], ["Ga", 0.6667, 0.8333, 0.3808], ["Ga", 0.5, 0.0, 0.3808], ["Ga", 0.6667, 0.3333, 0.3808], ["Ga", 0.8333, 0.6667, 0.3808], ["Ga", 0.8333, 0.1667, 0.3808], ["N", 0.1667, 0.6667, 0.367], ["N", 0.3333, 1.0, 0.367], ["N", 0.1667, 0.1667, 0.367], ["N", 0.3333, 0.5, 0.367], ["N", 0.5, 0.8333, 0.367], ["N", 0.5, 0.3333, 0.367], ["N", 0.6667, 0.6667, 0.367], ["N", 0.8333, 1.0, 0.367], ["N", 0.6667, 0.1667, 0.367], ["N", 0.8333, 0.5, 0.367], ["N", 0.0, 0.8333, 0.367], ["N", 1.0, 0.3333, 0.367], ["H", 0.3333, 1.0, 0.345], ["H", 0.1667, 0.1667, 0.345], ["H", 0.3333, 0.5, 0.345], ["H", 0.5, 0.8333, 0.345], ["H", 0.6667, 0.6667, 0.345], ["H", 0.6667, 0.1667, 0.345], ["H", 0.8333, 0.5, 0.345], ["H", 0.0, 0.8333, 0.345], ["H", 1.0, 0.3333, 0.345], ["Ga", 0.0065, 0.5076, 0.9999], ["Ga", 0.1627, 0.846, 0.0003], ["Ga", 0.997, 0.0092, 0.9983], ["Ga", 0.1608, 0.3319, 0.002], ["Ga", 0.335, 0.6703, 0.0037], ["Ga", 0.3457, 0.1738, 0.9986], ["Ga", 0.4957, 0.5032, 0.0009], ["Ga", 0.6699, 0.8385, 0.0022], ["Ga", 0.4892, 0.9904, 0.0017], ["Ga", 0.6712, 0.3444, 0.9992], ["Ga", 0.8311, 0.6673, 0.9972], ["Ga", 0.8221, 0.1684, 0.9983], ["N", 0.1682, 0.6775, 0.014], ["N", 0.3309, 0.0039, 0.0148], ["N", 0.1713, 0.1675, 0.0124], ["N", 0.3275, 0.4991, 0.0153], ["N", 0.5024, 0.8342, 0.016], ["N", 0.5046, 0.3412, 0.014], ["N", 0.6669, 0.6676, 0.0135], ["N", 0.8348, 0.0103, 0.0141], ["N", 0.6566, 0.1677, 0.0127], ["N", 0.8385, 0.5071, 0.0131], ["N", 0.9916, 0.8381, 0.0125], ["N", 0.9928, 0.3344, 0.0135], ["Ga", 0.1664, 0.6682, 0.0561], ["Ga", 0.3329, 0.0006, 0.0563], ["Ga", 0.1676, 0.1659, 0.0553], ["Ga", 0.3329, 0.4995, 0.0568], ["Ga", 0.5008, 0.8338, 0.0572], ["Ga", 0.5006, 0.3338, 0.0558], ["Ga", 0.6673, 0.6664, 0.0557], ["Ga", 0.8345, 0.0022, 0.0559], ["Ga", 0.6657, 0.1671, 0.0554], ["Ga", 0.834, 0.5013, 0.0555], ["Ga", 0.9981, 0.8337, 0.0551], ["Ga", 0.9983, 0.3332, 0.0557], ["N", 0.0, 0.5, 0.0698], ["N", 0.1667, 0.8333, 0.0698], ["N", 0.0, 0.0, 0.0698], ["N", 0.1667, 0.3333, 0.0698], ["N", 0.3333, 0.6667, 0.0698], ["N", 0.3333, 0.1667, 0.0698], ["N", 0.5, 0.5, 0.0698], ["N", 0.6667, 0.8333, 0.0698], ["N", 0.5, 0.0, 0.0698], ["N", 0.6667, 0.3333, 0.0698], ["N", 0.8333, 0.6667, 0.0698], ["N", 0.8333, 0.1667, 0.0698], ["Ga", 0.0, 0.5, 0.1119], ["Ga", 0.1667, 0.8333, 0.1119], ["Ga", 0.0, 0.0, 0.1119], ["Ga", 0.1667, 0.3333, 0.1119], ["Ga", 0.3333, 0.6667, 0.1119], ["Ga", 0.3333, 0.1667, 0.1119], ["Ga", 0.5, 0.5, 0.1119], ["Ga", 0.6667, 0.8333, 0.1119], ["Ga", 0.5, 0.0, 0.1119], ["Ga", 0.6667, 0.3333, 0.1119], ["Ga", 0.8333, 0.6667, 0.1119], ["Ga", 0.8333, 0.1667, 0.1119], ["N", 0.1667, 0.6667, 0.1257], ["N", 0.3333, 1.0, 0.1257], ["N", 0.1667, 0.1667, 0.1257], ["N", 0.3333, 0.5, 0.1257], ["N", 0.5, 0.8333, 0.1257], ["N", 0.5, 0.3333, 0.1257], ["N", 0.6667, 0.6667, 0.1257], ["N", 0.8333, 1.0, 0.1257], ["N", 0.6667, 0.1667, 0.1257], ["N", 0.8333, 0.5, 0.1257], ["N", 0.0, 0.8333, 0.1257], ["N", 1.0, 0.3333, 0.1257], ["Ga", 0.1667, 0.6667, 0.1679], ["Ga", 0.3333, 1.0, 0.1679], ["Ga", 0.1667, 0.1667, 0.1679], ["Ga", 0.3333, 0.5, 0.1679], ["Ga", 0.5, 0.8333, 0.1679], ["Ga", 0.5, 0.3333, 0.1679], ["Ga", 0.6667, 0.6667, 0.1679], ["Ga", 0.8333, 1.0, 0.1679], ["Ga", 0.6667, 0.1667, 0.1679], ["Ga", 0.8333, 0.5, 0.1679], ["Ga", 0.0, 0.8333, 0.1679], ["Ga", 1.0, 0.3333, 0.1679], ["N", 0.0, 0.5, 0.1817], ["N", 0.1667, 0.8333, 0.1817], ["N", 0.0, 0.0, 0.1817], ["N", 0.1667, 0.3333, 0.1817], ["N", 0.3333, 0.6667, 0.1817], ["N", 0.3333, 0.1667, 0.1817], ["N", 0.5, 0.5, 0.1817], ["N", 0.6667, 0.8333, 0.1817], ["N", 0.5, 0.0, 0.1817], ["N", 0.6667, 0.3333, 0.1817], ["N", 0.8333, 0.6667, 0.1817], ["N", 0.8333, 0.1667, 0.1817], ["Ga", 0.0, 0.5, 0.2239], ["Ga", 0.1667, 0.8333, 0.2239], ["Ga", 0.0, 0.0, 0.2239], ["Ga", 0.1667, 0.3333, 0.2239], ["Ga", 0.3333, 0.6667, 0.2239], ["Ga", 0.3333, 0.1667, 0.2239], ["Ga", 0.5, 0.5, 0.2239], ["Ga", 0.6667, 0.8333, 0.2239], ["Ga", 0.5, 0.0, 0.2239], ["Ga", 0.6667, 0.3333, 0.2239], ["Ga", 0.8333, 0.6667, 0.2239], ["Ga", 0.8333, 0.1667, 0.2239], ["N", 0.1667, 0.6667, 0.2377], ["N", 0.3333, 1.0, 0.2377], ["N", 0.1667, 0.1667, 0.2377], ["N", 0.3333, 0.5, 0.2377], ["N", 0.5, 0.8333, 0.2377], ["N", 0.5, 0.3333, 0.2377], ["N", 0.6667, 0.6667, 0.2377], ["N", 0.8333, 1.0, 0.2377], ["N", 0.6667, 0.1667, 0.2377], ["N", 0.8333, 0.5, 0.2377], ["N", 0.0, 0.8333, 0.2377], ["N", 1.0, 0.3333, 0.2377], ["H", 0.3333, 1.0, 0.2597], ["H", 0.1667, 0.1667, 0.2597], ["H", 0.3333, 0.5, 0.2597], ["H", 0.5, 0.8333, 0.2597], ["H", 0.6667, 0.6667, 0.2597], ["H", 0.6667, 0.1667, 0.2597], ["H", 0.8333, 0.5, 0.2597], ["H", 0.0, 0.8333, 0.2597], ["H", 1.0, 0.3333, 0.2597], ["O", 0.3171, 0.6229, 0.6404], ["Tm", 0.7335, 0.1817, 0.8877], ["O", 0.4643, 0.9811, 0.6459], ["Tm", 0.827, 0.4772, 0.6723], ["O", 0.6774, 0.4473, 0.8203], ["Tm", 0.4935, 0.6627, 0.6665], ["O", 0.7574, 0.8084, 0.8505], ["O", 0.7553, 0.8862, 0.7791], ["O", 0.6951, 0.366, 0.9589], ["O", 0.8254, 0.6586, 0.9559], ["O", 0.3021, 0.3236, 0.6987], ["O", 0.3591, 0.6755, 0.6965], ["Tm", 0.4697, 0.374, 0.8001], ["O", 0.3126, 0.4223, 0.8095], ["O", 0.3514, 0.1881, 0.6418], ["O", 0.4911, 0.4893, 0.8711], ["Tm", 0.1287, 0.5072, 0.8891], ["Tm", 0.6612, 0.1122, 0.663], ["O", 0.4248, 0.8256, 0.7638], ["O", 0.8973, 0.2395, 0.8104], ["O", 0.156, 0.8697, 0.9606], ["Tm", 0.2097, 0.991, 0.6564], ["O", 0.9577, 0.9603, 0.7225], ["O", 0.7905, 0.4137, 0.7578], ["O", 0.274, 0.9008, 0.8163], ["Tm", 0.7727, 0.3276, 0.8016], ["O", 0.1032, 0.149, 0.846], ["O", 0.8564, 0.0837, 0.8962], ["Sr", 0.4243, 0.9711, 0.8607], ["O", 0.92, 0.3538, 0.9073], ["O", 0.7705, 0.5124, 0.8904], ["O", 0.1725, 0.9107, 0.7602], ["O", 0.8539, 0.1586, 0.646], ["Tm", 0.0952, 0.3169, 0.7934], ["Sr", 0.6335, 0.8591, 0.7362], ["Tm", 0.1829, 0.6485, 0.668], ["O", 0.9834, 0.0287, 0.9575], ["O", 0.0409, 0.54, 0.9601], ["Tm", 0.9537, 0.9412, 0.7677], ["O", 0.6301, 0.3738, 0.7042], ["Sr", 0.0143, 0.2261, 0.6887], ["Tm", 0.5273, 0.8305, 0.9358], ["O", 0.4514, 0.1074, 0.7352], ["O", 0.5698, 0.2408, 0.9022], ["O", 0.6574, 0.1927, 0.8466], ["O", 0.4977, 0.4966, 0.6442], ["Tm", 0.2713, 0.3543, 0.8575], ["O", 0.0696, 0.5582, 0.7873], ["Tm", 0.929, 0.9945, 0.8675], ["Tm", 0.2024, 0.0715, 0.8169], ["Tm", 0.0028, 0.4816, 0.741], ["O", 0.207, 0.9611, 0.6988], ["O", 0.4655, 0.4955, 0.962], ["Tm", 0.0824, 0.756, 0.7912], ["Tm", 0.669, 0.2281, 0.7312], ["O", 0.1119, 0.3725, 0.7483], ["O", 0.5632, 0.9975, 0.9067], ["Sr", 0.1878, 0.0647, 0.9328], ["O", 0.3678, 0.1761, 0.7853], ["O", 0.1862, 0.4939, 0.8485], ["O", 0.1401, 0.3242, 0.9625], ["O", 0.6551, 0.8352, 0.6454], ["Sr", 0.6971, 0.0039, 0.8133], ["O", 0.5514, 0.5224, 0.7662], ["O", 0.6381, 0.7382, 0.9122], ["O", 0.6371, 0.1408, 0.7795], ["O", 0.0285, 0.9974, 0.6454], ["Tm", 0.4672, 0.3397, 0.6728], ["O", 0.8655, 0.6444, 0.7016], ["Sr", 0.2584, 0.1487, 0.7362], ["Tm", 0.7051, 0.5528, 0.7334], ["O", 0.7902, 0.171, 0.9586], ["Sr", 0.5897, 0.4758, 0.9254], ["Sr", 0.3588, 0.5158, 0.7323], ["O", 0.1615, 0.7943, 0.642], ["Tm", 0.5641, 0.1531, 0.9438], ["O", 0.8197, 0.63, 0.6441], ["Sr", 0.737, 0.6875, 0.8048], ["Tm", 0.4156, 0.0111, 0.7765], ["Tm", 0.5931, 0.3572, 0.8626], ["Sr", 0.833, 0.8153, 0.6731], ["O", 0.8799, 0.3442, 0.7044], ["O", 0.9971, 0.8546, 0.8168], ["O", 0.0701, 0.6577, 0.9047], ["Tm", 0.8763, 0.5, 0.9307], ["O", 0.6081, 0.6561, 0.7066], ["O", 0.9877, 0.9033, 0.8994], ["O", 0.4592, 0.9497, 0.9624], ["O", 0.3947, 0.1804, 0.9598], ["O", 0.4953, 0.8175, 0.8424], ["Tm", 0.2039, 0.7293, 0.9423], ["Sr", 0.3729, 0.8868, 0.7134], ["Tm", 0.5608, 0.7079, 0.8706], ["O", 0.118, 0.6612, 0.714], ["O", 0.0029, 0.4887, 0.6471], ["Tm", 0.3014, 0.4881, 0.9409], ["O", 0.6461, 0.0471, 0.7058], ["O", 0.1036, 0.1346, 0.7832], ["Tm", 0.9648, 0.2091, 0.9344], ["O", 0.3279, 0.6602, 0.9097], ["O", 0.384, 0.2334, 0.8431], ["O", 0.6869, 0.8538, 0.9633], ["O", 0.8977, 0.7149, 0.7623], ["Sr", 0.9437, 0.7104, 0.8685], ["Tm", 0.0398, 0.8019, 0.7224], ["Tm", 0.8322, 0.8339, 0.9361], ["O", 0.661, 0.3048, 0.6474], ["O", 0.1893, 0.3531, 0.9033], ["O", 0.3428, 0.6721, 0.9639], ["Sr", 0.3199, 0.6618, 0.8087]]}, "structure_after_r2scan": {"lattice_angstrom": [[9.567, 5.524, 0.0], [-9.567, 5.524, 0.0], [0.0, 0.0, 46.404]], "sites_fractional": [["Ga", 0.9984, 0.4946, 0.607], ["Ga", 0.1584, 0.8162, 0.6031], ["Ga", 0.0016, 0.995, 0.6061], ["Ga", 0.1685, 0.332, 0.5968], ["Ga", 0.3306, 0.6598, 0.6026], ["Ga", 0.3401, 0.1739, 0.6025], ["Ga", 0.5045, 0.4994, 0.6047], ["Ga", 0.6653, 0.835, 0.6059], ["Ga", 0.4856, 0.9893, 0.6062], ["Ga", 0.6673, 0.3258, 0.6072], ["Ga", 0.8291, 0.6564, 0.606], ["Ga", 0.8392, 0.1612, 0.6062], ["N", 0.1624, 0.6552, 0.5895], ["N", 0.3243, 0.9955, 0.5911], ["N", 0.1665, 0.1636, 0.5902], ["N", 0.3372, 0.4957, 0.5893], ["N", 0.4965, 0.8303, 0.5908], ["N", 0.5085, 0.3357, 0.5904], ["N", 0.6672, 0.6682, 0.5914], ["N", 0.8365, 0.996, 0.5913], ["N", 0.6645, 0.1566, 0.5931], ["N", 0.8323, 0.4906, 0.5915], ["N", 0.9959, 0.8258, 0.5911], ["N", 0.9999, 0.3305, 0.591], ["Ga", 0.1654, 0.6648, 0.5482], ["Ga", 0.3325, 0.9989, 0.5489], ["Ga", 0.166, 0.1641, 0.5478], ["Ga", 0.3358, 0.5012, 0.5474], ["Ga", 0.5006, 0.834, 0.549], ["Ga", 0.5027, 0.3348, 0.5486], ["Ga", 0.6676, 0.6677, 0.5494], ["Ga", 0.8336, 0.9992, 0.5493], ["Ga", 0.666, 0.1654, 0.5502], ["Ga", 0.8329, 0.4987, 0.5496], ["Ga", 0.9987, 0.832, 0.5492], ["Ga", 0.9977, 0.3335, 0.5483], ["N", 0.0, 0.5, 0.5349], ["N", 0.1667, 0.8333, 0.5349], ["N", 0.0, 0.0, 0.5349], ["N", 0.1667, 0.3333, 0.5349], ["N", 0.3333, 0.6667, 0.5349], ["N", 0.3333, 0.1667, 0.5349], ["N", 0.5, 0.5, 0.5349], ["N", 0.6667, 0.8333, 0.5349], ["N", 0.5, 0.0, 0.5349], ["N", 0.6667, 0.3333, 0.5349], ["N", 0.8333, 0.6667, 0.5349], ["N", 0.8333, 0.1667, 0.5349], ["Ga", 0.0, 0.5, 0.4927], ["Ga", 0.1667, 0.8333, 0.4927], ["Ga", 0.0, 0.0, 0.4927], ["Ga", 0.1667, 0.3333, 0.4927], ["Ga", 0.3333, 0.6667, 0.4927], ["Ga", 0.3333, 0.1667, 0.4927], ["Ga", 0.5, 0.5, 0.4927], ["Ga", 0.6667, 0.8333, 0.4927], ["Ga", 0.5, 0.0, 0.4927], ["Ga", 0.6667, 0.3333, 0.4927], ["Ga", 0.8333, 0.6667, 0.4927], ["Ga", 0.8333, 0.1667, 0.4927], ["N", 0.1667, 0.6667, 0.4789], ["N", 0.3333, 1.0, 0.4789], ["N", 0.1667, 0.1667, 0.4789], ["N", 0.3333, 0.5, 0.4789], ["N", 0.5, 0.8333, 0.4789], ["N", 0.5, 0.3333, 0.4789], ["N", 0.6667, 0.6667, 0.4789], ["N", 0.8333, 1.0, 0.4789], ["N", 0.6667, 0.1667, 0.4789], ["N", 0.8333, 0.5, 0.4789], ["N", 0.0, 0.8333, 0.4789], ["N", 1.0, 0.3333, 0.4789], ["Ga", 0.1667, 0.6667, 0.4367], ["Ga", 0.3333, 1.0, 0.4367], ["Ga", 0.1667, 0.1667, 0.4367], ["Ga", 0.3333, 0.5, 0.4367], ["Ga", 0.5, 0.8333, 0.4367], ["Ga", 0.5, 0.3333, 0.4367], ["Ga", 0.6667, 0.6667, 0.4367], ["Ga", 0.8333, 1.0, 0.4367], ["Ga", 0.6667, 0.1667, 0.4367], ["Ga", 0.8333, 0.5, 0.4367], ["Ga", 0.0, 0.8333, 0.4367], ["Ga", 1.0, 0.3333, 0.4367], ["N", 0.0, 0.5, 0.4229], ["N", 0.1667, 0.8333, 0.4229], ["N", 0.0, 0.0, 0.4229], ["N", 0.1667, 0.3333, 0.4229], ["N", 0.3333, 0.6667, 0.4229], ["N", 0.3333, 0.1667, 0.4229], ["N", 0.5, 0.5, 0.4229], ["N", 0.6667, 0.8333, 0.4229], ["N", 0.5, 0.0, 0.4229], ["N", 0.6667, 0.3333, 0.4229], ["N", 0.8333, 0.6667, 0.4229], ["N", 0.8333, 0.1667, 0.4229], ["Ga", 0.0, 0.5, 0.3808], ["Ga", 0.1667, 0.8333, 0.3808], ["Ga", 0.0, 0.0, 0.3808], ["Ga", 0.1667, 0.3333, 0.3808], ["Ga", 0.3333, 0.6667, 0.3808], ["Ga", 0.3333, 0.1667, 0.3808], ["Ga", 0.5, 0.5, 0.3808], ["Ga", 0.6667, 0.8333, 0.3808], ["Ga", 0.5, 0.0, 0.3808], ["Ga", 0.6667, 0.3333, 0.3808], ["Ga", 0.8333, 0.6667, 0.3808], ["Ga", 0.8333, 0.1667, 0.3808], ["N", 0.1667, 0.6667, 0.367], ["N", 0.3333, 1.0, 0.367], ["N", 0.1667, 0.1667, 0.367], ["N", 0.3333, 0.5, 0.367], ["N", 0.5, 0.8333, 0.367], ["N", 0.5, 0.3333, 0.367], ["N", 0.6667, 0.6667, 0.367], ["N", 0.8333, 1.0, 0.367], ["N", 0.6667, 0.1667, 0.367], ["N", 0.8333, 0.5, 0.367], ["N", 0.0, 0.8333, 0.367], ["N", 1.0, 0.3333, 0.367], ["H", 0.3333, 1.0, 0.345], ["H", 0.1667, 0.1667, 0.345], ["H", 0.3333, 0.5, 0.345], ["H", 0.5, 0.8333, 0.345], ["H", 0.6667, 0.6667, 0.345], ["H", 0.6667, 0.1667, 0.345], ["H", 0.8333, 0.5, 0.345], ["H", 0.0, 0.8333, 0.345], ["H", 1.0, 0.3333, 0.345], ["Ga", 0.008, 0.5086, 0.9998], ["Ga", 0.1644, 0.8461, 0.0], ["Ga", 0.9992, 0.0098, 0.9979], ["Ga", 0.1623, 0.3329, 0.002], ["Ga", 0.3372, 0.6706, 0.0031], ["Ga", 0.3469, 0.1741, 0.9985], ["Ga", 0.4976, 0.5029, 0.001], ["Ga", 0.6729, 0.8393, 0.0018], ["Ga", 0.4905, 0.9907, 0.0017], ["Ga", 0.6731, 0.3461, 0.9995], ["Ga", 0.8327, 0.6686, 0.9965], ["Ga", 0.8238, 0.1694, 0.9981], ["N", 0.1709, 0.6782, 0.0138], ["N", 0.3322, 0.0039, 0.0148], ["N", 0.1727, 0.1685, 0.0124], ["N", 0.3294, 0.4999, 0.0152], ["N", 0.5047, 0.8344, 0.0157], ["N", 0.5058, 0.3409, 0.0142], ["N", 0.6688, 0.6682, 0.0134], ["N", 0.8372, 0.0114, 0.0139], ["N", 0.6584, 0.1685, 0.0127], ["N", 0.8408, 0.5092, 0.0131], ["N", 0.9934, 0.8387, 0.0122], ["N", 0.9942, 0.3352, 0.0135], ["Ga", 0.1668, 0.6685, 0.0559], ["Ga", 0.3329, 0.0006, 0.0562], ["Ga", 0.1677, 0.1659, 0.0551], ["Ga", 0.333, 0.4996, 0.0567], ["Ga", 0.5011, 0.8337, 0.057], ["Ga", 0.5006, 0.3338, 0.0558], ["Ga", 0.6677, 0.6665, 0.0555], ["Ga", 0.8348, 0.0024, 0.0557], ["Ga", 0.6658, 0.1672, 0.0552], ["Ga", 0.8344, 0.5019, 0.0553], ["Ga", 0.998, 0.8337, 0.0549], ["Ga", 0.9983, 0.3333, 0.0556], ["N", 0.0, 0.5, 0.0698], ["N", 0.1667, 0.8333, 0.0698], ["N", 0.0, 0.0, 0.0698], ["N", 0.1667, 0.3333, 0.0698], ["N", 0.3333, 0.6667, 0.0698], ["N", 0.3333, 0.1667, 0.0698], ["N", 0.5, 0.5, 0.0698], ["N", 0.6667, 0.8333, 0.0698], ["N", 0.5, 0.0, 0.0698], ["N", 0.6667, 0.3333, 0.0698], ["N", 0.8333, 0.6667, 0.0698], ["N", 0.8333, 0.1667, 0.0698], ["Ga", 0.0, 0.5, 0.1119], ["Ga", 0.1667, 0.8333, 0.1119], ["Ga", 0.0, 0.0, 0.1119], ["Ga", 0.1667, 0.3333, 0.1119], ["Ga", 0.3333, 0.6667, 0.1119], ["Ga", 0.3333, 0.1667, 0.1119], ["Ga", 0.5, 0.5, 0.1119], ["Ga", 0.6667, 0.8333, 0.1119], ["Ga", 0.5, 0.0, 0.1119], ["Ga", 0.6667, 0.3333, 0.1119], ["Ga", 0.8333, 0.6667, 0.1119], ["Ga", 0.8333, 0.1667, 0.1119], ["N", 0.1667, 0.6667, 0.1257], ["N", 0.3333, 1.0, 0.1257], ["N", 0.1667, 0.1667, 0.1257], ["N", 0.3333, 0.5, 0.1257], ["N", 0.5, 0.8333, 0.1257], ["N", 0.5, 0.3333, 0.1257], ["N", 0.6667, 0.6667, 0.1257], ["N", 0.8333, 1.0, 0.1257], ["N", 0.6667, 0.1667, 0.1257], ["N", 0.8333, 0.5, 0.1257], ["N", 0.0, 0.8333, 0.1257], ["N", 1.0, 0.3333, 0.1257], ["Ga", 0.1667, 0.6667, 0.1679], ["Ga", 0.3333, 1.0, 0.1679], ["Ga", 0.1667, 0.1667, 0.1679], ["Ga", 0.3333, 0.5, 0.1679], ["Ga", 0.5, 0.8333, 0.1679], ["Ga", 0.5, 0.3333, 0.1679], ["Ga", 0.6667, 0.6667, 0.1679], ["Ga", 0.8333, 1.0, 0.1679], ["Ga", 0.6667, 0.1667, 0.1679], ["Ga", 0.8333, 0.5, 0.1679], ["Ga", 0.0, 0.8333, 0.1679], ["Ga", 1.0, 0.3333, 0.1679], ["N", 0.0, 0.5, 0.1817], ["N", 0.1667, 0.8333, 0.1817], ["N", 0.0, 0.0, 0.1817], ["N", 0.1667, 0.3333, 0.1817], ["N", 0.3333, 0.6667, 0.1817], ["N", 0.3333, 0.1667, 0.1817], ["N", 0.5, 0.5, 0.1817], ["N", 0.6667, 0.8333, 0.1817], ["N", 0.5, 0.0, 0.1817], ["N", 0.6667, 0.3333, 0.1817], ["N", 0.8333, 0.6667, 0.1817], ["N", 0.8333, 0.1667, 0.1817], ["Ga", 0.0, 0.5, 0.2239], ["Ga", 0.1667, 0.8333, 0.2239], ["Ga", 0.0, 0.0, 0.2239], ["Ga", 0.1667, 0.3333, 0.2239], ["Ga", 0.3333, 0.6667, 0.2239], ["Ga", 0.3333, 0.1667, 0.2239], ["Ga", 0.5, 0.5, 0.2239], ["Ga", 0.6667, 0.8333, 0.2239], ["Ga", 0.5, 0.0, 0.2239], ["Ga", 0.6667, 0.3333, 0.2239], ["Ga", 0.8333, 0.6667, 0.2239], ["Ga", 0.8333, 0.1667, 0.2239], ["N", 0.1667, 0.6667, 0.2377], ["N", 0.3333, 1.0, 0.2377], ["N", 0.1667, 0.1667, 0.2377], ["N", 0.3333, 0.5, 0.2377], ["N", 0.5, 0.8333, 0.2377], ["N", 0.5, 0.3333, 0.2377], ["N", 0.6667, 0.6667, 0.2377], ["N", 0.8333, 1.0, 0.2377], ["N", 0.6667, 0.1667, 0.2377], ["N", 0.8333, 0.5, 0.2377], ["N", 0.0, 0.8333, 0.2377], ["N", 1.0, 0.3333, 0.2377], ["H", 0.3333, 1.0, 0.2597], ["H", 0.1667, 0.1667, 0.2597], ["H", 0.3333, 0.5, 0.2597], ["H", 0.5, 0.8333, 0.2597], ["H", 0.6667, 0.6667, 0.2597], ["H", 0.6667, 0.1667, 0.2597], ["H", 0.8333, 0.5, 0.2597], ["H", 0.0, 0.8333, 0.2597], ["H", 1.0, 0.3333, 0.2597], ["O", 0.3151, 0.6267, 0.6409], ["Tm", 0.7368, 0.1755, 0.8875], ["O", 0.4547, 0.9866, 0.6456], ["Tm", 0.826, 0.4766, 0.6732], ["O", 0.6875, 0.4624, 0.8214], ["Tm", 0.4946, 0.6698, 0.6669], ["O", 0.7359, 0.8319, 0.8484], ["O", 0.7549, 0.9015, 0.7785], ["O", 0.699, 0.3689, 0.9595], ["O", 0.829, 0.6625, 0.9552], ["O", 0.302, 0.3316, 0.699], ["O", 0.3598, 0.6806, 0.6971], ["Tm", 0.4851, 0.3877, 0.7997], ["O", 0.3372, 0.4361, 0.8143], ["O", 0.3508, 0.1982, 0.6417], ["O", 0.4983, 0.4943, 0.8733], ["Tm", 0.1299, 0.4997, 0.888], ["Tm", 0.6587, 0.1043, 0.6622], ["O", 0.4237, 0.8312, 0.7641], ["O", 0.892, 0.2396, 0.8111], ["O", 0.1597, 0.8684, 0.9604], ["Tm", 0.2214, 0.9937, 0.6559], ["O", 0.959, 0.9814, 0.7193], ["O", 0.7893, 0.4265, 0.7567], ["O", 0.2686, 0.9082, 0.816], ["Tm", 0.7932, 0.3546, 0.8011], ["O", 0.103, 0.1658, 0.8427], ["O", 0.8619, 0.0758, 0.8967], ["Sr", 0.4187, 0.9855, 0.8607], ["O", 0.9234, 0.3516, 0.9073], ["O", 0.7804, 0.5224, 0.8904], ["O", 0.1664, 0.9262, 0.7613], ["O", 0.8567, 0.1607, 0.6454], ["Tm", 0.1015, 0.3201, 0.8027], ["Sr", 0.6287, 0.8594, 0.7361], ["Tm", 0.1772, 0.643, 0.6694], ["O", 0.9917, 0.0305, 0.957], ["O", 0.0428, 0.5434, 0.9602], ["Tm", 0.9536, 0.9641, 0.7647], ["O", 0.6345, 0.3794, 0.7041], ["Sr", 0.0133, 0.2065, 0.6871], ["Tm", 0.5327, 0.8315, 0.9359], ["O", 0.4538, 0.1111, 0.7353], ["O", 0.5878, 0.2512, 0.9032], ["O", 0.6568, 0.1961, 0.8476], ["O", 0.4988, 0.5034, 0.6442], ["Tm", 0.2839, 0.3531, 0.8591], ["O", 0.0202, 0.5574, 0.7931], ["Tm", 0.9313, 0.9929, 0.8642], ["Tm", 0.2056, 0.0802, 0.8163], ["Tm", 0.0079, 0.4908, 0.7436], ["O", 0.2127, 0.9715, 0.6988], ["O", 0.4702, 0.4925, 0.9623], ["Tm", 0.0685, 0.7684, 0.793], ["Tm", 0.6726, 0.2326, 0.7319], ["O", 0.1446, 0.4263, 0.7605], ["O", 0.5599, 0.9954, 0.9063], ["Sr", 0.1934, 0.0616, 0.9317], ["O", 0.3744, 0.1871, 0.7858], ["O", 0.1679, 0.4728, 0.8462], ["O", 0.143, 0.3287, 0.9626], ["O", 0.655, 0.8494, 0.6456], ["Sr", 0.6885, 0.0109, 0.8137], ["O", 0.5544, 0.5352, 0.7658], ["O", 0.6439, 0.7433, 0.9113], ["O", 0.6424, 0.1576, 0.7789], ["O", 0.0341, 0.9997, 0.6452], ["Tm", 0.4691, 0.3473, 0.6732], ["O", 0.8711, 0.6517, 0.7014], ["Sr", 0.2682, 0.1601, 0.7369], ["Tm", 0.7103, 0.5614, 0.7338], ["O", 0.7934, 0.1715, 0.9584], ["Sr", 0.5998, 0.489, 0.9248], ["Sr", 0.3604, 0.5237, 0.7336], ["O", 0.1566, 0.7889, 0.6428], ["Tm", 0.5694, 0.1564, 0.9442], ["O", 0.8153, 0.6267, 0.6442], ["Sr", 0.7353, 0.707, 0.8055], ["Tm", 0.4191, 0.0201, 0.777], ["Tm", 0.6026, 0.3626, 0.8633], ["Sr", 0.8344, 0.8169, 0.6725], ["O", 0.896, 0.3517, 0.7069], ["O", 0.9927, 0.867, 0.8218], ["O", 0.0785, 0.6555, 0.9042], ["Tm", 0.877, 0.4969, 0.9305], ["O", 0.6111, 0.6612, 0.7056], ["O", 0.9966, 0.9035, 0.8966], ["O", 0.4641, 0.9504, 0.9626], ["O", 0.3949, 0.1774, 0.96], ["O", 0.4713, 0.8174, 0.8423], ["Tm", 0.208, 0.7283, 0.9418], ["Sr", 0.3734, 0.8912, 0.7138], ["Tm", 0.5435, 0.7119, 0.8713], ["O", 0.1225, 0.6717, 0.7167], ["O", 0.9994, 0.4862, 0.6469], ["Tm", 0.3077, 0.4861, 0.9403], ["O", 0.6452, 0.0486, 0.7055], ["O", 0.1106, 0.1488, 0.7828], ["Tm", 0.9699, 0.2076, 0.9341], ["O", 0.3398, 0.6562, 0.9075], ["O", 0.383, 0.2244, 0.8466], ["O", 0.694, 0.8535, 0.9629], ["O", 0.8937, 0.7362, 0.7618], ["Sr", 0.9598, 0.7083, 0.8678], ["Tm", 0.0446, 0.8129, 0.7227], ["Tm", 0.8392, 0.839, 0.934], ["O", 0.6613, 0.3035, 0.6476], ["O", 0.1897, 0.3471, 0.9033], ["O", 0.3469, 0.6706, 0.9633], ["Sr", 0.3083, 0.6629, 0.8074]]}, "definitions": "The barrier for holes is the channel's valence edge less the insulator's, and that for electrons is the insulator's conduction edge less the channel's. By our own rule, the glass's valence edge passes over one filled level for every 20 anions, which in oxides usually puts it 0.2 to 0.7 eV under the highest, and with nitrogen can put it further. Its conduction edge passes over up to as many empty levels that are spread over fewer than ten atoms.", "notes_on_the_results": {"known_limit": "Against 12 measured cases on GaN and SiC, ten of this method's conduction edges were within about 0.8 eV, as often high as low. MgO's was about 3 eV too low, and that of an oxide of Al and Ti 1.5 eV too high. So a change in the barrier for electrons between insulators was no better than predicting none. Where our DFT code holds a lanthanide's 4f shell in the core, it uses pslibrary's PAW files with an added f projector. That projector was set by agreement with VASP, so a repeat in VASP isn't wholly independent. "}, "run_times": ["r²SCAN and HSE06 on the channel's crystal in our DFT code (4 atoms): 11 s on 16 vCPUs (Intel Xeon).", "melt, quench and vibrations of the glass with PET-MAD, 6 runs (101 atoms): 1,858 to 2,205 s each on 4 vCPUs (AMD EPYC).", "r²SCAN relaxation of the glass in our DFT code, 6 runs (101 atoms): 130 to 742 s each on 16 vCPUs (AMD EPYC, Intel Xeon).", "levels of the glass in our DFT code, once with HSE06 and twice with dielectric-dependent PBE0, 6 runs (101 atoms): 236 to 403 s each on 16 vCPUs (AMD EPYC, Intel Xeon).", "melt and quench of the insulator on the channel with PET-MAD, 10 runs (278 atoms): 1,214 to 5,338 s each on 16 vCPUs (AMD EPYC, Intel Xeon).", "r²SCAN relaxation of the stack in our DFT code, 10 runs (368 atoms): 481 to 932 s each on 16 vCPUs (AMD EPYC, Intel Xeon)."]}